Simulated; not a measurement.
{"formula": "C2H6Ag2N12", "space_group": "C2/c", "property": "Seebeck coefficient against doping and temperature", "of": {"carriers": "electrons"}, "method": {"name": "Boltzmann equation at a constant relaxation time, on HSE06's bands with spin–orbit coupling, as our own script fitted them to its levels and r²SCAN's", "program": "The DFT code and BoltzTraP2 26.3.1", "known_error": "In our tests on 16 doped crystals with gaps under 1 eV in r²SCAN, it missed 66 measured coefficients by 20 μV/K in the median, and nine in ten by under 70. Our checks add no k-points between the lines that a note describes, so a value can occasionally be off by several times what they show, above all where many bands cross near an edge, as in a supercell."}, "notes": ["Each mass is that of one parabolic band with as many electrons and the same conductivity or Seebeck coefficient.", "While one sign of carrier conducts, the coefficient depends on how the relaxation time changes with energy, and not on its length. The second set of values has scattering in proportion to the density of states, which in doped crystals missed measurements by more, nearly always falling short, and sometimes had the wrong sign.", "The highest power factor is sought among the dopings of 10¹⁷ to 10²¹ per cm³ that give the coefficient the carriers' own sign, and leave the Fermi level within 0.5 eV of the gap.", "Doping only moves the Fermi level in the static crystal's bands, which is crude at 10²¹ per cm³. Phonon drag and polarons are left out, and whether the crystal can be so doped or so heated isn't calculated."], "caution": "Some of these results are doubtful; see the notes after them.", "structure": {"cell": {"a": 18.107, "b": 3.418, "c": 14.338, "beta": 91.15}, "sites": [["Ag", "8f", 0.1671, 0.0783, 0.3429], ["C", "8f", 0.1783, 0.4224, 0.5662], ["N", "8f", 0.0555, 0.1443, 0.8781], ["N", "8f", 0.0904, 0.4069, 0.1516], ["N", "8f", 0.1047, 0.4598, 0.567], ["N", "8f", 0.1534, 0.3577, 0.1991], ["N", "8f", 0.2097, 0.4609, 0.1471], ["N", "8f", 0.2166, 0.3003, 0.4899], ["H", "8f", 0.0139, 0.0561, 0.3804], ["H", "8f", 0.0376, 0.3469, 0.831], ["H", "8f", 0.0581, 0.28, 0.9414]], "relaxed_in": "r²SCAN+rVV10", "starting_structure": "a measured one from the Crystallography Open Database"}, "values": {"net_doping_per_cm3": [1e+18, 1e+19, 1e+20, 1e+21], "seebeck_coefficient_microvolt_per_K": {"300 K": [-749, -551, -352, -145], "600 K": [-770, -572, -372, -165], "900 K": [-771, -578, -378, -171]}, "seebeck_coefficient_with_scattering_by_density_of_states_microvolt_per_K": {"300 K": [-777, -578, -379, -171], "600 K": [-785, -587, -387, -178], "900 K": [-763, -585, -386, -177]}, "seebeck_coefficient_by_axis_microvolt_per_K": {"best conducting": {"300 K": [-759, -560, -361, -151], "600 K": [-774, -576, -376, -168], "900 K": [-777, -580, -381, -173]}, "second": {"300 K": [-690, -492, -292, -85], "600 K": [null, null, null, null], "900 K": [null, null, null, null]}, "third": {"300 K": [null, null, null, null], "600 K": [null, null, null, null], "900 K": [null, null, null, null]}}, "conductivity_over_relaxation_time_1e18_per_ohm_m_s": {"300 K": [0.002, 0.02, 0.2, 1.9], "600 K": [0.0016, 0.016, 0.16, 1.5], "900 K": [0.0013, 0.013, 0.13, 1.2]}, "conductivity_over_relaxation_time_by_axis_1e18_per_ohm_m_s": {"best conducting": {"300 K": [0.0051, 0.051, 0.51, 5.0], "600 K": [0.0044, 0.044, 0.43, 4.1], "900 K": [0.0036, 0.036, 0.35, 3.3]}, "second": {"300 K": [0.00083, 0.0083, 0.08, 0.56], "600 K": [null, null, null, null], "900 K": [null, null, null, null]}, "third": {"300 K": [null, null, null, null], "600 K": [null, null, null, null], "900 K": [null, null, null, null]}}, "undoped_seebeck_coefficient_microvolt_per_K": {"900 K": 810}, "undoped_seebeck_coefficient_with_scattering_by_density_of_states_microvolt_per_K": {"900 K": 936}, "undoped_seebeck_coefficient_by_axis_microvolt_per_K": {"best conducting": {"900 K": null}, "second": {"900 K": 374}, "third": {"900 K": 1008}}, "undoped_conductivity_over_relaxation_time_1e18_per_ohm_m_s": {"900 K": 0.00021}, "undoped_conductivity_over_relaxation_time_by_axis_1e18_per_ohm_m_s": {"best conducting": {"900 K": null}, "second": {"900 K": 0.0002}, "third": {"900 K": 0.00013}}, "undoped_carriers_of_each_sign_per_cm3": {"900 K": 1.7e+16}, "fermi_level_above_the_conduction_band_bottom_eV": {"300 K": [-0.18, -0.12, -0.06, 0.01], "600 K": [-0.39, -0.27, -0.15, -0.02], "900 K": [-0.61, -0.43, -0.25, -0.06]}, "conductivity_mass_in_electron_masses": {"300 K": [14, 14, 14, 15], "600 K": [18, 18, 18, 19], "900 K": [22, 22, 22, 24]}, "seebeck_mass_in_electron_masses": {"300 K": [7.3, 7.2, 7.1, 5.8], "600 K": [4.3, 4.3, 4.2, 3.5], "900 K": [3.0, 3.0, 2.9, 2.5]}, "highest_power_factor_over_relaxation_time_1e10_W_per_m_K2_s": {"300 K": 4.2, "600 K": 4.2, "900 K": 3.6}, "doping_at_that_power_factor_per_cm3": {"300 K": 6e+20, "600 K": 7e+20, "900 K": 7e+20}, "seebeck_coefficient_at_that_power_factor_microvolt_per_K": {"300 K": -191, "600 K": -198, "900 K": -204}, "gap_of_these_bands_eV": 1.7}, "ground_state": {"method": "r²SCAN+rVV10", "program": "dft", "energy_above_hull_meV_per_atom": 296, "magnetic_order": "none"}, "notes_on_the_results": {"notes": ["The electrons are so heavy that they may hop rather than move in bands, which the calculation assumes.", "The bands are r²SCAN's, corrected by a fit to HSE06's own levels at 36 k-points. Near the edges the fit misses a point that is left out of it by about 2 meV, on average.", "The bands have a gap of 1.70 eV, against a gap of 0.79 eV in r²SCAN with spin–orbit coupling.", "The sums count the calculated bands' states within 1.2 eV of the band edges, with BoltzTraP2's limit on the Fermi function's argument (fd._FD_XMAX) set to 60. For the second set, our script finds the mean squared velocity at each energy in bins of 0.005 meV, on up to eight randomly shifted k-meshes.", "BoltzTraP2 interpolated the bands from 219 k-points that symmetry leaves distinct, and misses further points near the edges by about 1 meV. The crystal's lattice planes lie up to 14.3 Å apart, so each k-point near a band edge was put on a line of 12 across the zone, at right angles to those planes. As a check, the sums were repeated with lines of half as many, and with a Fourier series that is smoother from one line to the next, each time with other random shifts. That changes the given tables of Seebeck coefficients and conductivities by 5% or less, with a coefficient's size taken as at least 86 μV/K and at most 500. Any that it changes by over 5%, or doesn't give, is null, as is an axis's coefficient wherever its conductivity is. So is any mass or power factor that rests on one, or itself changes by over 10%, or whose best doping isn't settled. The values along an axis are null wherever it conducts under 2% as well as the best, since the fit's errors of a few meV can exceed the bands' own dispersion along it.", "At 900 K and light doping, the undoped crystal's own electrons and holes shrink the second set's values. Those values then hang on the gap.", "The undoped values hang on the gap, and the coefficient above all on the assumption that electrons and holes have the same relaxation time. At 900 K they hold only for a perfect crystal, since a real one's defects can outnumber so few carriers. At 300 and 600 K so few carriers cross the gap that they aren't given.", "The values without an axis are for grains of all orientations side by side. In so low a symmetry the axes are the conductivity's principal ones, which are found anew at each doping and temperature. It can conduct under 5% as well along the third as it does at best, so the coefficient there is of little use.", "The remaining notes are on the crystal's structure and ground state.", "Its volume ends 8% smaller than in the measured structure from which it began. The calculation leaves out thermal and zero-point expansion.", "At its size, the gap in r²SCAN+rVV10 is typically 20 to 40% too narrow, by our tests, and can be under half the real one."]}, "run_times": {"this_property": ["r²SCAN single point (44 atoms, 20 k-points): 24 s on 4 vCPUs (AMD EPYC).", "r²SCAN single point (44 atoms, 135 k-points): 16 s on 16 vCPUs (AMD EPYC).", "r²SCAN single point with band energies, 2 runs (44 atoms, 81 k-points): 12 s (bands at 13 k-points) and 25 s (bands at 113 k-points) on 16 vCPUs (AMD EPYC).", "r²SCAN+SOC single point with band energies, 4 runs (44 atoms, 40 k-points): from 40 s (bands at 8 k-points) to 1.7 min (bands at 63 k-points) on 16 vCPUs (Intel Xeon), summing to 4.8 min.", "Gaussian-process model of a hybrid's correction to the bands, 3 runs: 2 s each on 4 vCPUs (Intel Xeon), summing to 6 s.", "HSE06+SOC single point with band energies, 5 runs (44 atoms, 10 k-points, bands at 6 k-points, light settings): 2.2 to 3.1 min each on 32 vCPUs (Intel Xeon), summing to 14 min.", "r²SCAN+SOC single point with band energies, 3 runs (44 atoms, 40 k-points, bands at 54 k-points): 57 s to 2.6 min each on 16 vCPUs (Intel Xeon), summing to 5.5 min.", "BoltzTraP2, band interpolation and Boltzmann transport, 3 runs (44 atoms, 6 bands): from 6 s (114 irreducible k-points) to 8 s (219 irreducible k-points) on 4 vCPUs (AMD EPYC), summing to 22 s.", "Together these used 10 vCPU-hours."]}}